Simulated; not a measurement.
{"formula": "HfPt2Au", "space_group": "P4/mmm", "property": "orbital make-up of the electronic states", "method": {"name": "r²SCAN, with Löwdin's projections of the states", "program": "our DFT code", "known_error": "In our tests on 61 crystals, our DFT code and VASP agreed within 0.05 eV on a centre and 1 point on a share nine times in ten, but another choice of orbitals often changes a share by 10 to 60% of itself, and typically moves a centre by 0.1 eV, or by 0.3 for an early metal's d and 0.7 for a metal's p."}, "notes": ["Our DFT code projects the states on free atoms' orbitals, made orthogonal by Löwdin's method, and our own script averages over energy, so counts and shares are approximate.", "A shell's centre is the mean energy of the middle 80% of its filled states, over all its element's atoms, and its marks are the means around their 10% and 90% points. Its count includes its share of the bonds, so a formally empty shell has one too.", "Energies are from the Fermi level, and states are counted down to −12 eV, or −17 for Hf 5d. A shell may have gaps between its marks, so its centre is a mean and needn't be a level. Weight in a distant band can pull a mark far out, and the centre too.", "Densities of states are of both spins, and are converged to about 5%, except beside narrow peaks and in dips. Those at the Fermi level are averaged over about 0.1 eV, so beside a steep edge they take in its tail.", "These states are calculated without spin–orbit coupling, which would split Au 5d, Hf 5d and Pt 5d."], "caution": "Some of these results are doubtful; see the notes after them.", "structure": {"cell": {"a": 3.466, "c": 5.693}, "sites": [["Hf", "1a", 0, 0, 0], ["Pt", "2h", 0.5, 0.5, 0.2481], ["Au", "1b", 0, 0, 0.5]], "relaxed_in": "r²SCAN", "starting_structure": "a calculated one from the Alexandria database"}, "values": {"filled_shells": {"Hf 5d": {"electrons_per_atom": 2.9, "centre_eV": -3.65, "lower_mark_eV": -6.3, "upper_mark_eV": -1.1}, "Pt 5d": {"electrons_per_atom": 9.0, "centre_eV": -3.51, "lower_mark_eV": -5.9, "upper_mark_eV": -1.7}, "Au 5d": {"electrons_per_atom": 9.6, "centre_eV": -4.8, "lower_mark_eV": -6.4, "upper_mark_eV": -2.3}}, "states_at_the_fermi_level_per_eV_per_atom": 0.26, "mean_states_per_eV_per_atom_in_ranges_from_the_fermi_level": {"−1.5 to 0 eV": 0.41, "−0.3 to 0 eV": 0.27, "0 to 0.3 eV": 0.25, "0 to 1.5 eV": 0.4}, "shares_at_the_fermi_level_percent": {"Hf 5d": 32, "Pt 5d": 23, "Au 5d": 3, "the rest": 42}, "states_at_the_fermi_level_per_eV_per_atom_of_its_element": {"Hf 5d": 0.33, "Pt 5d": 0.12, "Au 5d": 0.034}}, "ground_state": {"method": "r²SCAN", "program": "our DFT code", "energy_above_hull_meV_per_atom": 64, "magnetic_order": "none"}, "notes_on_the_results": {"notes": ["Within 1.5 eV of the Fermi level the density of states, per eV and atom and averaged over about 0.1 eV, is highest (1.30) at the lower end of that range. Within 1.5 eV of the Fermi level it is lowest (0.21) at −0.70 eV.", "The rest of the states lies in shells that aren't named, such as most elements' outer s, or in no orbital, as between the atoms. At the Fermi level it is so large that the named shells are a poor description. Most metals' empty p shells aren't projected on, so their neighbours' counts and shares take in part of that weight."]}, "run_times": {"this_property": ["Our DFT code, r²SCAN single point with density of states (4 atoms, 600 k-points, 4,332-point k-mesh for the density of states): 44 s on 4 vCPUs (Intel Xeon)."]}}